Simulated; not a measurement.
{"formula": "YMgZn2", "space_group": "P6_3/mmc", "property": "Bader charges", "method": {"name": "r²SCAN, with Bader's analysis of the density", "program": "our DFT code", "known_error": "In our tests on over 100 crystals, our DFT code's and VASP's mean charges of an element differed by 0.01 e in the median, and by about 0.3 e at most, in perchlorates, where our DFT code's match a calculation with all the electrons."}, "notes": ["A Bader charge is not an oxidation state: in a salt it's usually smaller, and in an alloy it also counts how the atoms share the space.", "Our own script averages the atoms' charges, and gives any maximum of the density on a bond between two like atoms of a non-metal or metalloid to those atoms.", "Electrons between the atoms, as in an electride, count as an atom's unless the density has a maximum there."], "structure": {"cell": {"a": 4.689, "c": 8.427}, "sites": [["Y", "2c", "1/3", "2/3", 0.25], ["Mg", "2a", 0, 0, 0], ["Zn", "4f", "1/3", "2/3", 0.5972]], "relaxed_in": "r²SCAN", "starting_structure": "a calculated one from the Open Quantum Materials Database"}, "values": {"mean_charges_e": {"Y": 1.49, "Mg": 1.41, "Zn": -1.45}, "mean_basin_volumes_Å3": {"Y": 17.4, "Mg": 8.1, "Zn": 27.4}}, "ground_state": {"method": "r²SCAN", "program": "our DFT code", "energy_above_hull_meV_per_atom": 11, "magnetic_order": "none"}, "notes_on_the_results": {"notes": ["The remaining notes are on the crystal's structure and ground state.", "The crystal lies 11 meV per atom above another structure of this formula, one from the Materials Project in space group Fm-3m."]}, "run_times": {"this_property": ["Our DFT code, r²SCAN single point with Bader charges (8 atoms, 726 k-points): 16 s on 4 vCPUs (AMD EPYC)."]}}